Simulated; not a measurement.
{"formula": "La2GaN3", "space_group": "C2/c", "property": "point defect", "of": {"defect": "interstitial H"}, "method": {"name": "DD-RSH-CAM supercell at one k-point, with the atoms held where r²SCAN left them after a search in PBEsol, and corrected for its size", "program": "VASP 6.6.1, with our DFT code for the band gap and the permittivities, and pydefect 0.10.1 for the correction", "known_error": "Hydrogen's levels were 0.13 eV from measured ones on average in eight semiconductors."}, "notes": ["Charges from +1 to −1 were calculated, in a supercell of 72 atoms whose images lie 10.2 Å apart. There, at one mean-value k-point, away from Γ, VASP relaxed eleven defect structures with PBEsol, and then, with r²SCAN, the best at each charge that the defect held. A relaxation stops, often at its first step in the second functional, once it is predicted to gain under 4 meV more in the first or 8 meV in the second, and that gain is counted. One that runs out of steps may have up to 50 meV left. The size correction (after Kumagai and Oba) uses a static permittivity of 35 to 42 by axis.", "Only its likeliest places were calculated, so a lower one may have been missed. Only the nearest neighbours are listed, so longer bonds may be left out.", "The remaining notes are on the crystal's structure and ground state.", "The gap in r²SCAN is typically 20 to 30% too narrow, by our tests."], "caution": "Some of these results are doubtful; see the notes after them.", "structure": {"cell": {"a": 5.714, "b": 10.932, "c": 11.993, "beta": 93.48}, "sites": [["La", "8f", 0.2391, 0.1053, 0.4252], ["La", "8f", 0.2395, 0.2068, 0.8491], ["Ga", "8f", 0.2308, 0.4985, 0.3372], ["N", "4e", 0, 0.5982, 0.25], ["N", "4e", 0, 0.9926, 0.25], ["N", "8f", 0.1741, 0.3229, 0.3703], ["N", "8f", 0.2176, 0.1005, 0.0286]], "relaxed_in": "r²SCAN", "starting_structure": "a calculated one from the Materials Project"}, "values": {"host_band_gap_eV": 2.72, "stable_charges": null, "transition_levels": [{"charges": "+1/-1", "above_valence_band_eV": null, "below_conduction_band_eV": null}]}, "ground_state": {"method": "r²SCAN", "program": "our DFT code", "energy_above_hull_meV_per_atom": 0, "magnetic_order": "none"}, "notes_on_the_results": {"notes": ["VASP then ran DD-RSH-CAM on two of the defect's structures and on the perfect cell, with the atoms held. Those are the states that were stable in r²SCAN or might become so, and the hybrid hasn't tested any other charge. The valence-band top is the perfect cell's highest level, moved by r²SCAN's step from its k-point to the true top, and the gap of 2.7 eV is DD-RSH-CAM's by our DFT code. DD-RSH-CAM's share of exact exchange falls from 100% at short range to 13% at long range, which is the inverse of the crystal's electronic permittivity, and is half way between at 0.3 Å.", "As the Fermi level rises through the gap, the defect's charge seems to go from +1 to −1. (+1/−1) isn't settled: at a charge of 0, the search for a trapped electron found only one that has at most a quarter of its orbital on any one atom, and whose depth this method can't give. Whatever that state's energy, the charges +1 and −1 cross 2.00 eV above the valence-band top and 0.72 eV below the conduction-band bottom, so the donor level is at least that deep. The charge of −1 may not be stable at all, since the state at a charge of 0 may lie lower.", "Counting from the valence-band top, the study from r²SCAN's energies, in HSE06's gap of 2.6 eV, has (+1/−1) unsettled at 1.80 eV.", "At a charge of +1, it has 1 N at 1.03 Å. At a charge of −1, it has 4 La at 2.34 to 2.46 Å, 3 N at 2.43 to 2.52 Å and 2 Ga at 2.68 Å.", "Much of the conduction-band bottom lies on La, whose 4f levels r²SCAN misplaces, so the defect's levels are less sure than usual."]}, "run_times": {"this_property": ["Our DFT code, r²SCAN DFPT permittivity and Born charges with their ground state (24 atoms, 48 k-points, further k-points of its own for the field's response): 40 s on 16 vCPUs (AMD EPYC).", "Our DFT code, RPA@r²SCAN dielectric matrix at one q-point with its ground state (24 atoms, 3 k-points, 1,560 empty bands, 150 eV screening cutoff): 63 s on 16 vCPUs (AMD EPYC).", "Our DFT code, DD-RSH-CAM single point (24 atoms, 30 k-points): 2.9 min on 16 vCPUs (AMD EPYC).", "Our DFT code, DD-RSH-CAM's screened stand-in single point with band energies (24 atoms, 30 k-points, bands at 3 k-points): 5.6 min on 16 vCPUs (AMD EPYC).", "Our DFT code, r²SCAN single point (24 atoms, 30 k-points): 16 s on 4 vCPUs (AMD EPYC).", "Our DFT code, HSE06 single point with band energies (24 atoms, 30 k-points, bands at 3 k-points): 4.5 min on 16 vCPUs (AMD EPYC).", "Our DFT code, r²SCAN single point with band energies (24 atoms, 75 k-points, bands at 4 k-points): 12 s on 16 vCPUs (AMD EPYC).", "Our DFT code, r²SCAN DFPT Γ-point phonons, permittivity and Born charges with their ground state (24 atoms, 48 k-points, further k-points of its own for the field's response): 1.7 min on 16 vCPUs (AMD EPYC).", "pydefect, finite-size charge corrections, 20 runs: 2 to 5 s each on 4 vCPUs (AMD EPYC), summing to 56 s.", "Its runs, timed or not, include those on the perfect crystal, and the semilocal search for the defect's structures."]}}